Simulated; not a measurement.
{"formula": "CaMoO3", "space_group": "C2/c", "property": "lattice thermal conductivity", "of": {"temperature_K": 300}, "method": {"name": "harmonic phonons by finite displacements in r²SCAN+U", "program": "Our DFT code for the forces and phonopy 4.13 for the interpolation, with our own scripts for the force constants and sums", "known_error": "In our tests of r²SCAN, 11 of 136 crystals with a measured structure had an imaginary mode, and in 7 crystals whose lowest mode was at 20i to 73i cm⁻¹, VASP's lay within 9 cm⁻¹ of it."}, "notes": ["Its magnetic state has less symmetry than its space group, as has any distortion that comes with it, which can split modes, and where it makes two kinds of one named point, the softer is listed.", "Wavevectors q are in the reciprocal axes of the conventional cell.", "The remaining notes are on the crystal's structure and ground state.", "The gap in r²SCAN+U may be too narrow, but a U on Mo or W can also open a gap in a crystal that is really a metal.", "r²SCAN+U can choose the wrong magnetic order, or give one to a crystal that really has none."], "caution": "Some of these results are doubtful; see the notes after them.", "structure": {"cell": {"a": 9.697, "b": 5.569, "c": 9.579, "beta": 109.68}, "sites": [["Ca", "8f", 0.1344, 0.2243, 0.6333], ["Mo", "4c", 0.25, 0.25, 0], ["Mo", "4e", 0, 0.2577, 0.25], ["O", "8f", 0.076, 0.2369, 0.0687], ["O", "8f", 0.1538, 0.4792, 0.8507], ["O", "8f", 0.1641, 0.0117, 0.3524]], "relaxed_in": "r²SCAN+U (U = 2.7 eV on Mo)", "starting_structure": "a calculated one from the Alexandria database"}, "values": {"conductivity_W_per_m_K": null}, "ground_state": {"method": "r²SCAN+U", "program": "our DFT code", "energy_above_hull_meV_per_atom": 31, "magnetic_order": "antiferromagnetic"}, "notes_on_the_results": {"notes": ["No conductivity was calculated, since the Boltzmann equation needs every phonon to be real.", "There are imaginary modes at 2 of the 8 wavevectors that were calculated. The lowest calculated mode is 104i cm⁻¹ at the zone-boundary point q = (1, 0, 0). It has 62% of its kinetic energy on O and 38% on Ca. O moves furthest. So the crystal would distort at 0 K, unless zero-point motion prevents it. Heat can make such a structure stable, which harmonic phonons can't show.", "The remaining notes are on the crystal's structure and ground state.", "Started from a learned potential's guess instead, DFT relaxes the crystal into another form, with space group C2/c and 12.14 Å³ per atom, which is 4 meV per atom lower.", "The crystal lies 31 meV per atom above another structure of this formula, one from the Materials Project in space group P2_1/c.", "In its magnetic order, a distortion shifts atoms by up to 0.02 Å, which is averaged out in the structure that is given."]}, "run_times": {"this_property": ["Our DFT code, r²SCAN+U single point, 290 runs (spin-polarised): from 40 s (40 atoms, 72 k-points) to 5.1 min (80 atoms, 36 k-points) on 16 vCPUs, summing to 8.3 h.", "Our DFT code, PBEsol+U single point, 3 runs (40 atoms, spin-polarised): from 14 s (16 k-points) to 31 s (84 k-points) on 16 vCPUs (AMD EPYC), summing to 60 s.", "Our DFT code, PBEsol+U search for the lowest filling of the orbitals (40 atoms, 8 k-points, spin-polarised, light settings): 3.1 min on 4 vCPUs (AMD EPYC).", "Our DFT code, PBEsol+U relaxation (40 atoms, 16 k-points, spin-polarised, 8 steps): 49 s on 16 vCPUs (AMD EPYC).", "Our DFT code, PBEsol+U single point with band energies, 3 runs (40 atoms, 84 k-points, spin-polarised): from 30 s (bands at 15 k-points) to 2.4 min (bands at 92 k-points) on 16 vCPUs, summing to 3.8 min.", "Our DFT code, PBEsol+U DFPT permittivity and Born charges with their ground state (40 atoms, 54 k-points, further k-points of its own for the field's response, spin-polarised): 10 min on 16 vCPUs (Intel Xeon).", "phonopy, phonon spectrum and thermal properties from given force constants (20 atoms): 9 s on 4 vCPUs (AMD EPYC).", "phonopy, phonon density of states from given force constants (20 atoms): 4 s on 4 vCPUs (AMD EPYC).", "Together these used 137 vCPU-hours."]}}